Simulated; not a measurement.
{"formula": "RbMnBr3", "space_group": "P6_3/mmc", "property": "altermagnetism and spin splitting", "method": {"name": "r²SCAN+U+rVV10 (U = 1.7 eV on Mn)", "program": "dft", "known_error": "Its classing of a given order agreed with a second analysis for all 137 antiferromagnets in our tests, so it is as sure as the calculated order and structure."}, "notes": ["These values belong to the calculated collinear order, which may well not be the real one, and another order would have others.", "The remaining notes are on the crystal's structure and ground state.", "In our tests on five chlorides and bromides, the gap in r²SCAN with a U was up to 1.5 eV too narrow.", "r²SCAN+U+rVV10 can choose the wrong magnetic order, or give one to a crystal that really has none."], "structure": {"cell": {"a": 7.427, "c": 6.399}, "sites": [["Rb", "2c", "1/3", "2/3", 0.25], ["Mn", "2a", 0, 0, 0], ["Br", "6h", 0.8331, 0.6662, 0.25]], "relaxed_in": "r²SCAN+U+rVV10 (U = 1.7 eV on Mn)", "starting_structure": "a calculated one from the Materials Project"}, "values": {"is_altermagnet": false, "largest_spin_moment_within_a_sphere_μB": 4.53, "best_other_order_less_best_altermagnet_meV_per_magnetic_atom": -0.5}, "measured": ["Measured: ordered moment 3.6 μB (CsNiCl3 type, for Mn, extrapolated to 0 K, neutron diffraction)."], "ground_state": {"method": "r²SCAN+U+rVV10", "program": "dft", "energy_above_hull_meV_per_atom": 0, "magnetic_order": "antiferromagnetic"}, "notes_on_the_results": {"notes": ["In the calculated order, spins are opposed in all of the Mn–Mn pairs at 3.20 Å. The real crystal's pattern can be another.", "It isn't an altermagnet, since a translation takes one spin's atoms to the other's, which makes the two spins' bands the same at every k-point. Of the orders that were searched, the best altermagnet lies 0.5 meV per Mn higher. That compares the best order of each sort on the structure and k-points of the search's rougher runs, and so leaves out what each gains by relaxing. The two oppose about the same shares of the near pairs of spins, so a list of orders by those shares may show them as one."]}}